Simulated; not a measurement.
{"formula": "Zr2OsPdSb2", "space_group": "I-42d", "property": "refractive index and optical absorption", "method": {"name": "r²SCAN by independent particles, moved to HSE06's gap, without excitons, local fields, phonons or spin–orbit coupling", "program": "dft", "known_error": "In our tests on 54 crystals with direct gaps over 1.2 eV, it missed the refractive index measured below the gap by 3% on average, while Abbe numbers were about a quarter too high, and absorption near the edge was often only half the measured."}, "notes": ["If p, d or f levels of Os and Sb form a band edge, spin–orbit coupling mixes them, which can brighten a weak or forbidden transition, though not one that parity forbids.", "The onsets share the error of HSE06's gap. In our tests on 13 compounds of Ru, Rh or Os without moments, to which it gave under 2.3 eV, HSE06's gap was always wider than the measured one, by 0.35 eV on average.", "Coordinates of k are in the reciprocal axes of the conventional cell."], "caution": "Some of these results are doubtful; see the notes after them.", "structure": {"cell": {"a": 6.352, "c": 12.684}, "sites": [["Zr", "8d", 0.2471, 0.25, 0.125], ["Os", "4a", 0, 0, 0], ["Pd", "4b", 0, 0, 0.5], ["Sb", "8d", 0.7566, 0.25, 0.125]], "relaxed_in": "r²SCAN", "starting_structure": "a calculated one from the Open Quantum Materials Database"}, "values": {"refractive_index_at_long_wavelengths": 3.97, "electronic_permittivity": 15.8, "refractive_index_at_589_nm": 5.39, "refractive_index_at_589_nm_by_polarisation": {"across c": 5.41, "along c": 5.34}, "birefringence_at_long_wavelengths": 0.022, "birefringence_at_589_nm": 0.072, "abbe_number": null, "onset_of_direct_absorption_at_1_per_μm_eV": 1.82, "onset_above_band_gap_eV": 0.53, "onset_of_direct_absorption_at_10_per_μm_eV": 2.19, "direct_absorption_at_589_nm_per_μm": 4.5, "efficiency_of_an_ideal_solar_cell_0.5_μm_thick_by_direct_absorption_percent": 19.2}, "ground_state": {"method": "r²SCAN", "program": "dft", "energy_above_hull_meV_per_atom": 0, "magnetic_order": "none"}, "notes_on_the_results": {"notes": ["Every transition is moved up by 0.26 eV, which makes the least direct gap 1.52 eV, as in HSE06. The band gap in HSE06 is 1.29 eV, and without phonons nothing is absorbed between the two.", "The transition across r²SCAN's least direct gap, at a point near k = (0.09, 0, 0.32), is weak: its Kane energy 2|p|²/m is 0.03 eV, as a mean over polarisations (0.04 across c and 0.00 along c). The first transition at that point whose mean Kane energy is 1 eV or more lies 0.84 eV higher.", "The polarisations' onsets lie close together: their spread, from where one reaches 1 per μm to where all do, is 0.04 eV.", "Up to 9 eV, the mean ε₂, smoothed by 0.1 eV, has a peak of 26 at 3.0 eV.", "Light of 589 nm lies above the direct gap, so the index there is the real part of a complex one, which we haven't tested and which can change fast with the wavelength. The mean index rises by 0.6317 from 656 to 486 nm, for an Abbe number of 7.0, which doesn't count, since the crystal absorbs at or near those wavelengths.", "Sunlight (AM1.5G) offers 36.1 mA/cm² above the band gap of 1.29 eV, of which a film 500 nm thick on a mirror, with no reflection at its front, absorbs 21.2 by direct transitions. With only the radiative loss of a perfect absorber with that gap, a film's efficiency would be 19.2%.", "Spin–orbit coupling, which is left out, narrows the least direct gap by 0.08 eV, and may move the onsets by as much.", "The remaining notes are on the crystal's structure and ground state.", "Without spin–orbit coupling, a narrow gap in r²SCAN of a compound of Sb, Te, Hg or Tl can be too wide as well as too narrow."]}, "run_times": {"this_property": ["HSE06 single point with band energies (12 atoms, 75 k-points, bands at 5 k-points): 44 s on 16 vCPUs (Intel Xeon).", "r²SCAN single point with independent-particle optics (12 atoms, 75 k-points, 177 bands, k·p interpolation between the k-points): 52 s on 4 vCPUs (AMD EPYC).", "r²SCAN single point with independent-particle optics (12 atoms, 75 k-points, 1 k-point for the optics, 58 empty bands): 49 s on 4 vCPUs (Intel Xeon).", "Together these used 18 vCPU-minutes."]}}